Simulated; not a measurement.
{"formula": "Sr2GeTeSe5", "space_group": "Cmc2_1", "property": "plasma frequency and Fermi velocity", "method": {"name": "r²SCAN+rVV10", "program": "The DFT code and BoltzTraP2 26.3.1", "known_error": "In our tests on 28 metals, its plasma frequencies missed the measured ones by 13% in the median and were mostly too high, most of all in the magnets Fe and FeSn, at 1.7 and 2.6 times the measured."}, "notes": ["BoltzTraP2 interpolated the bands from 1454 irreducible k-points. The sums over the Fermi surface are at 300 K, without spin–orbit coupling. The plasma frequency is Drude's, unscreened. All electrons are taken to have one mean free path λ, which isn't calculated. Correlations that make electrons heavier are left out."], "caution": "Some of these results are doubtful; see the notes after them.", "structure": {"cell": {"a": 4.571, "b": 17.488, "c": 12.505}, "sites": [["Sr", "4a", 0, 0.1052, 0], ["Sr", "4a", 0, 0.1311, 0.3546], ["Ge", "4a", 0, 0.4438, 0.2688], ["Te", "4a", 0, 0.2109, 0.6422], ["Se", "4a", 0, 0.0294, 0.6889], ["Se", "4a", 0, 0.2882, 0.0349], ["Se", "4a", 0, 0.3199, 0.3524], ["Se", "4a", 0, 0.3563, 0.6774], ["Se", "4a", 0, 0.4826, 0.9309]], "relaxed_in": "r²SCAN+rVV10", "starting_structure": "a calculated one from the Alexandria database"}, "values": {"plasma_frequency_eV": 2.97, "rms_fermi_velocity_1e5_m_per_s": 9.36, "resistivity_times_mean_free_path_1e-16_ohm_m2": 52.5, "lowest_plasma_frequency_eV": 0.37, "highest_plasma_frequency_eV": 5.11, "resistivity_times_mean_free_path_along_best_axis_1e-16_ohm_m2": 17.8, "resistivity_times_mean_free_path_along_worst_axis_1e-16_ohm_m2": null}, "ground_state": {"method": "r²SCAN+rVV10", "program": "dft", "energy_above_hull_meV_per_atom": 94, "magnetic_order": "none"}, "notes_on_the_results": {"notes": ["The plasma frequency is 5.11 eV along a, 0.46 along c and 0.37 along b, with a root mean square of 2.97. On their own k-mesh, these sums have 0.11 states per eV and atom at the Fermi level.", "The resistivity times λ is 17.8 × 10⁻¹⁶ Ω m² along a, 1900 along c and 2800 along b, with a harmonic mean of 52.5. A product of over 999 isn't given as a value, since it is only rough, and the k-mesh's noise can make it far too low.", "Its free electrons move almost only along one direction. Such a metal often opens a gap by a Peierls distortion, which needs a larger cell or less symmetry than the relaxation allows."]}, "run_times": {"this_property": ["r²SCAN+rVV10 single point with band energies, 10 runs (18 atoms, 120 k-points): from 55 s (bands at 42 k-points) to 4.4 min (bands at 727 k-points) on 16 vCPUs, summing to 29 min.", "BoltzTraP2, band interpolation and Boltzmann transport, 5 runs (18 atoms, 4 bands): from 2 s (42 irreducible k-points) to 10 s (1,454 irreducible k-points) on 4 vCPUs (Intel Xeon), summing to 19 s.", "Together these used 7.7 vCPU-hours."]}}